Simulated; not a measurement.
{"formula": "NiPS", "space_group": "Pbcn", "property": "band gap", "method": {"name": "HSE06, without phonons or spin–orbit coupling, but for the values that name the coupling", "program": "dft", "known_error": "In our tests on eight compounds of Cr, Fe, Co or Ni without moments, HSE06's gap was always wider than the measured one, by 0.5 to 2.3 eV, about as much as it lay above plain r²SCAN's."}, "notes": ["Coordinates of k are in the reciprocal axes of the conventional cell."], "values": {"band_gap_eV": 1.94, "gap_type": "indirect", "valence_top_at": "zone-boundary point k = (0, 0.5, 0)", "conduction_bottom_at": "Γ", "least_direct_gap_eV": 2.03, "least_direct_gap_at": "Γ", "band_gap_with_spin_orbit_eV": 1.93}, "structure": {"cell": {"a": 12.76, "b": 5.399, "c": 5.436}, "sites": [["Ni", "8d", 0.1179, 0.2499, 0.1482], ["P", "8d", 0.0859, 0.1214, 0.7786], ["S", "8d", 0.1528, 0.375, 0.5215]], "relaxed_in": "r²SCAN+rVV10", "starting_structure": "a guess, made by putting other elements into another crystal's structure, and relaxing or resizing it with learned potentials"}, "ground_state": {"method": "r²SCAN+rVV10", "program": "dft", "energy_above_hull_meV_per_atom": 3, "band_gap_eV": 0.68, "magnetic_order": "none"}, "notes_on_the_results": {"notes": ["The gap with spin–orbit coupling is HSE06's, less the 0.01 eV that the coupling takes from the gap in r²SCAN on this structure."]}, "run_times": {"this_property": ["HSE06 single point with band energies (24 atoms, 75 k-points, bands at 11 k-points): 54 s on 32 vCPUs (AMD EPYC).", "r²SCAN single point, 2 runs (24 atoms): 16 s (36 k-points) and 33 s (100 k-points) on 4 vCPUs (AMD EPYC).", "r²SCAN single point with band energies, 2 runs (24 atoms, 60 k-points): 8 s (bands at 11 k-points) and 16 s (bands at 95 k-points) on 16 vCPUs (AMD EPYC).", "r²SCAN+SOC single point with band energies (24 atoms, 48 k-points, with a search for the band edges over many further k-points): 24 s on 16 vCPUs (AMD EPYC).", "Together these used 45 vCPU-minutes.", "Of these, the runs added for a study of the band edges with spin–orbit coupling (methods run: r²SCAN, r²SCAN+SOC) used 16 vCPU-minutes.", "A calculation may also rest on runs that weren't added for it."]}}